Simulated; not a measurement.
{"formula": "Ba3AlBi3", "space_group": "Cmce", "property": "orbital make-up of the electronic states", "method": {"name": "r²SCAN+rVV10, with Löwdin's projections of the states", "program": "our DFT code", "known_error": "In our tests on 61 crystals, our DFT code and VASP agreed within 0.05 eV on a centre and 1 point on a share nine times in ten, but another choice of orbitals often changes a share by 10 to 60% of itself, and typically moves a centre by 0.1 eV, or by 0.3 for an early metal's d and 0.7 for a metal's p."}, "notes": ["Our DFT code projects the states on free atoms' orbitals, made orthogonal by Löwdin's method, and our own script averages over energy, so counts and shares are approximate.", "A shell's centre is the mean energy of the middle 80% of its filled states, over all its element's atoms, and its marks are the means around their 10% and 90% points. Its count includes its share of the bonds, so a formally empty shell has one too.", "Energies are from the valence-band top, and states are counted down to −17 eV. A shell may have gaps between its marks, so its centre is a mean and needn't be a level. Weight in a distant band can pull a mark far out, and the centre too.", "The shares of the highest filled and the lowest empty state are means over any states that are degenerate with them. Those within 0.3 eV can differ, since a flatter band nearby can outweigh that state.", "The rest of the states lies in shells that aren't named, such as most elements' outer s, or in no orbital, as between the atoms. Most metals' empty p shells aren't projected on, so their neighbours' counts and shares take in part of that weight.", "The empty d shell of Ba is projected on for the shares, and not for the counts.", "The d shell of Ba is wide enough to take in part of the neighbours' states, so its weight in the filled states can be too high.", "These states are calculated without spin–orbit coupling, which would split Ba 5p and Bi 6p, and could mix or swap the make-up of the band edges.", "The remaining notes are on the crystal's structure and ground state.", "The ground state's band edges weren't searched for again with spin–orbit coupling, so its gap with that may be too wide. The ground state's two gaps alone don't show whether spin–orbit coupling has inverted the bands.", "Without spin–orbit coupling, the gap in r²SCAN+rVV10 of a compound of Pb, Bi or Po can be far wider than the real one, as it is in PbTe and Bi₂Te₃.", "With spin–orbit coupling a gap in r²SCAN+rVV10 is usually too narrow, unless the bands are inverted, so it needn't be nearer the real one than the gap without."], "values": {"filled_shells": {"Ba 5p": {"electrons_per_atom": 6.0, "centre_eV": -13.73, "lower_mark_eV": -13.9, "upper_mark_eV": -13.5}, "Al 3p": {"electrons_per_atom": 2.1, "centre_eV": null, "lower_mark_eV": null, "upper_mark_eV": -1.6}, "Bi 6s": {"electrons_per_atom": 1.7, "centre_eV": -10.08, "lower_mark_eV": -11.0, "upper_mark_eV": -8.3}, "Bi 6p": {"electrons_per_atom": 4.5, "centre_eV": -1.38, "lower_mark_eV": -3.6, "upper_mark_eV": -0.4}}, "shares_within_0.3_eV_of_the_valence_band_top_percent": {"Bi 6p": 82, "Ba 5d": 14, "Al 3p": 1, "the rest": 4}, "shares_within_0.3_eV_of_the_conduction_band_bottom_percent": {"Ba 5d": 68, "Bi 6p": 16, "Al 3p": 2, "Bi 6s": 1, "the rest": 12}, "shares_of_the_highest_filled_state_percent": {"Bi 6p": 88, "Ba 5d": 7, "Bi 6s": 1, "the rest": 4}, "shares_of_the_lowest_empty_state_percent": {"Ba 5d": 70, "Bi 6p": 15, "Bi 6s": 1, "the rest": 14}}, "structure": {"cell": {"a": 21.522, "b": 7.311, "c": 14.352}, "sites": [["Ba", "8f", 0, 0.189, 0.1459], ["Ba", "16g", 0.174, 0.1971, 0.8715], ["Al", "8d", 0.4145, 0, 0], ["Bi", "8f", 0, 0.2072, 0.3957], ["Bi", "16g", 0.1599, 0.2037, 0.6214]], "relaxed_in": "r²SCAN+rVV10", "starting_structure": "a calculated one from the Alexandria database"}, "ground_state": {"method": "r²SCAN+rVV10", "program": "our DFT code", "energy_above_hull_meV_per_atom": 0, "magnetic_order": "none"}, "notes_on_the_results": {"notes": ["Part of Al 3p lies far down, among the s bands, which pull its lower mark down to −11.0 eV, and can pull its centre too, which comes out at −3.96 eV, so neither is given as a value.", "The highest energy at which Ba 5p holds most of the states is −13.55 eV, and the next band begins 2.45 eV above that."]}, "run_times": {"this_property": ["Our DFT code, r²SCAN+rVV10 single point with density of states, 2 runs (28 atoms, 75 k-points, 256-point k-mesh for the density of states): 3.4 to 3.5 min each on 16 vCPUs (AMD EPYC).", "Of these, the runs added for the analysis of the shells (methods run: r²SCAN+rVV10) used 56 vCPU-minutes.", "Of these, the runs added for the analysis of the band edges (methods run: r²SCAN+rVV10) used 55 vCPU-minutes.", "A calculation may also rest on runs that weren't added for it."]}}